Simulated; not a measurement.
{"formula": "PbAl2O4", "space_group": "Ama2", "property": "piezoelectric response", "method": {"name": "r²SCAN, from the Berry phases and stresses of strained cells, the Born charges and the vibrations at Γ, at 0 K", "program": "dft", "known_error": "In our tests of r²SCAN on three crystals like wurtzite, d₃₃ was 2 to 20% from the measured one, and a soft crystal's coefficients, or those whose electrons' and atoms' parts largely cancel, can be much further off."}, "notes": ["The coefficients are the independent ones of one domain, in Voigt's notation, with x along a and y in the plane of a and b. e is for a held strain, and d for a free crystal. Both change sign in the inverted crystal.", "The values leave out spin–orbit coupling.", "The remaining notes are on the crystal's structure and ground state.", "The gap in r²SCAN is typically 20 to 30% too narrow, by our tests.", "With spin–orbit coupling a gap in r²SCAN is usually too narrow, so it needn't be nearer the real one than the gap without."], "values": {"largest_longitudinal_e_C_per_m2": 0.65, "largest_longitudinal_d_pC_per_N": 10.9, "largest_shear_d_pC_per_N": 27.2, "size_of_hydrostatic_d_pC_per_N": 2.5, "largest_longitudinal_g_mV_m_per_N": 98.5, "largest_thickness_coupling_k2_percent": 3.6, "largest_shear_thickness_coupling_k2_percent": 15.8, "largest_clamped_film_e31f_C_per_m2": 0.98, "largest_harvesting_figure_GPa": 9.2, "e_C_per_m2": {"e15": -0.37, "e24": -0.71, "e31": -0.47, "e32": -0.38, "e33": 0.26}, "d_pC_per_N": {"d15": -7.6, "d24": -27.2, "d31": -3.2, "d32": -2.8, "d33": 3.5}, "elastic_constants_GPa": {"C11": 143, "C12": 48.7, "C13": 39.0, "C22": 129, "C23": 39.7, "C33": 142, "C44": 26.1, "C55": 48.2, "C66": 42.3}}, "structure": {"cell": {"a": 8.467, "b": 9.252, "c": 5.084}, "sites": [["Pb", "4b", 0.25, 0.0299, 0], ["Al", "8c", 0.0542, 0.1718, 0.4687], ["O", "4a", 0, 0, 0.3588], ["O", "4b", 0.25, 0.1856, 0.3501], ["O", "8c", 0.0555, 0.1911, 0.8126]], "relaxed_in": "r²SCAN", "starting_structure": "a measured one from the Crystallography Open Database"}, "ground_state": {"method": "r²SCAN", "program": "dft", "energy_above_hull_meV_per_atom": 6, "magnetic_order": "none"}, "notes_on_the_results": {"notes": ["The longitudinal e is largest in size along (x, y, z) = (0.00, 0.84, 0.54), at −0.65 C/m². Of that, +0.16 comes from the electrons with the atoms held, and −0.81 from the atoms' shifts, to which the vibration at 51 cm⁻¹ (77% Pb and 21% O, by kinetic energy) gives −0.71.", "A plate's most nearly longitudinal thickness vibration has a coupling k² of up to 3.6%, with the plate's normal along (x, y, z) = (0.00, 0.82, 0.58). Along it, the static permittivity with the cell held is 10.9, and the stiffness against stretching is 114 GPa. A shear thickness vibration's k² is up to 15.8%, with the normal along b. Its motion is along (x, y, z) = (0.00, 0.00, 1.00), with an e of 0.71 C/m² in size and a stiffness at zero field of 26.1 GPa. The static permittivity along that normal is 11.6.", "In a film that its substrate holds in the plane, the transverse coefficient e₃₁,f, which is the charge on its faces for a stretch in the plane, is up to 0.98 C/m² in size, with the film's normal along (x, y, z) = (0.00, 0.89, 0.45). With that normal, e₃₁,f is +0.98 C/m² for a stretch along (x, y, z) = (0.00, −0.45, 0.89), against +0.03 for one across that. Of the +0.98, −0.38 comes from the electrons with the atoms held, and +1.36 from the atoms' shifts, to which the vibration at 51 cm⁻¹ (77% Pb and 21% O, by kinetic energy) gives +1.20. The harvesting figure e₃₁,f²/ε is up to 9.2 GPa, with the normal along (x, y, z) = (0.00, 0.88, 0.47), where the film's relative permittivity is 11.7.", "In size, the largest longitudinal d is 10.9 pC/N, along (x, y, z) = (0.00, 0.84, 0.54). The largest voltage coefficient g of a plate with electrodes on its faces, which is d over the free crystal's permittivity, both along its normal, is 98.5 mV m/N, along (x, y, z) = (0.00, 0.81, 0.58). The largest shear coefficient of any cut is 27.2 pC/N in size, with the field along b, and the shear in a plane that contains the field. The hydrostatic coefficient, which is the polarisation that an equal pressure on all sides gives, is 2.5 pC/N in size. For a field along the polar axis, in whichever sense gives the larger result, the least of the three principal strain coefficients is −3.2 pC/N."]}, "run_times": {"this_property": ["r²SCAN DFPT Γ-point phonons, permittivity and Born charges with their ground state (14 atoms, 48 k-points, further k-points of its own for the field's response): 91 s on 4 vCPUs (Intel Xeon 6975P-C).", "r²SCAN single point with Berry-phase polarisation, 7 runs (14 atoms, 75 k-points): 9 to 14 s each on 4 vCPUs (AMD EPYC), summing to 89 s.", "Together these used 12 vCPU-minutes."]}}